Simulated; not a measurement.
{"formula": "K7Ta(SO4)6", "space_group": "R-3", "property": "effective masses", "method": {"name": "r²SCAN without spin–orbit coupling or phonons, as the bare bands' conductivity masses, averaged over each edge's carriers at 300 K", "program": "The DFT code and BoltzTraP2 26.3.1"}, "notes": ["A carrier's mass is the harmonic mean over directions.", "The distance to the next band is the least at one k-point, among the states within 0.1 eV of the edge.", "A density-of-states mass gives the effective density of states at 300 K, and can lie under the conductivity mass where a band isn't parabolic.", "Spin–orbit coupling on its heavy atoms can change the masses markedly.", "Values are capped at 50 mₑ. A heavier mass is only rough, and the interpolation's noise can make it far too light.", "Coordinates of k are in the reciprocal axes of the conventional cell.", "The remaining notes are on the crystal's structure and ground state.", "In a wide-gap oxide of Ti, V, Nb, Ta, Mo or W, the gap in r²SCAN is typically 0 to 15% below the measured edge of absorption, by our tests.", "With spin–orbit coupling a gap in r²SCAN is usually too narrow, so it needn't be nearer the real one than the gap without."], "caution": "Some of these results are doubtful; see the notes after them.", "structure": {"cell": {"a": 15.257, "c": 9.233}, "sites": [["K", "3a", 0, 0, 0], ["K", "18f", 0.0639, 0.2834, 0.1149], ["Ta", "3b", 0, 0, 0.5], ["S", "18f", 0.0335, 0.1914, 0.7243], ["O", "18f", -0.0109, 0.1528, 0.8671], ["O", "18f", -0.0044, 0.7385, 0.3352], ["O", "18f", 0.0153, 0.9028, 0.3779], ["O", "18f", 0.1028, 0.5784, 0.389]], "relaxed_in": "r²SCAN", "starting_structure": "a measured one from the Crystallography Open Database"}, "values": {"electron_mass_mₑ": "over 50", "electron_masses_by_direction_mₑ": {"in the ab plane": "over 50", "along c": "over 50"}, "electron_density_of_states_mass_mₑ": 28, "effective_density_of_conduction_states_at_300_K_per_cm3": 3.7e+21, "conduction_bottom_at": "zone-boundary point k = (0, 1, 0.5)", "distance_to_the_next_conduction_band_eV": 0.0, "hole_mass_mₑ": "over 50", "hole_masses_by_direction_mₑ": {"in the ab plane": "over 50", "along c": "over 50"}, "hole_density_of_states_mass_mₑ": 34, "effective_density_of_valence_states_at_300_K_per_cm3": 4.9e+21, "valence_top_at": "zone-boundary point k = (0.5, 0.5, 0)", "distance_to_the_next_valence_band_eV": 0.0}, "ground_state": {"method": "r²SCAN", "program": "dft", "energy_above_hull_meV_per_atom": 0, "magnetic_order": "none"}, "notes_on_the_results": {"notes": ["The conduction band comes within 0.02 eV of its bottom at the zone-boundary point k = (0.5, 0.5, 0) too.", "Electrons, whose edge lies at the zone-boundary point k = (0, 1, 0.5): 250 mₑ in the ab plane and 350 along c, with a harmonic mean of 280. Their band comes within 0.02 eV of that edge at the zone-boundary point k = (0.5, 0.5, 0), where the gap counts as direct. Their density-of-states mass, with all bands and valleys, is 28.1 mₑ. Two bands meet at the edge, to within 5 meV.", "Holes, whose edge lies at the zone-boundary point k = (0.5, 0.5, 0): 82 mₑ in the ab plane and 110 along c, with a harmonic mean of 91. Their density-of-states mass, with all bands and valleys, is 33.6 mₑ. At the edge's own wavevector, the next band lies 0.02 eV lower. Among the states within 0.1 eV of the edge, that vertical distance falls to zero.", "The interpolation failed our checks on a uniform k-mesh of 112 points, so these masses are from one of 729, with any finer points near the band edges."], "on_the_method": {"known_error": "We have no test on bands as narrow as its electrons' and holes', whose masses depend strongly on the functional, and whose real carriers often hop as small polarons."}}, "run_times": {"this_property": ["r²SCAN single point with band energies, 17 runs (38 atoms, 3×3×3 k-mesh): from 8 s (bands at 1 k-point) to 81 s (bands at 415 k-points) on 16 vCPUs (AMD EPYC), summing to 13 min.", "BoltzTraP2, band interpolation and Boltzmann transport, 3 runs (38 atoms, 16 bands): from 4 s (203 irreducible k-points) to 17 s (1,140 irreducible k-points) on 4 vCPUs (AMD EPYC), summing to 26 s.", "Together these used 3.5 vCPU-hours."]}}